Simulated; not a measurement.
{"pair": "Na–Sb", "atomic_numbers": [11, 51], "series": ["Short-range repulsion between Na and another atom", "Short-range repulsion between Sb and another atom"], "about": "The energy of two neutral atoms as they're pushed together, over that of the separate atoms in the same method. It sets how an ion scatters and slows in plasma etching, sputtering and implantation. Each value is that of the lowest electronic state found with the nuclei at rest. A real collision can be too fast to stay in that state, and can eject electrons, and in a solid the neighbours change the last few eV.", "method": "All-electron calculations in PySCF, spin-unrestricted, with scalar relativity (spin-free X2C), Gaussian nuclei, density fitting and no spin–orbit coupling. The basis is Dyall's uncontracted all-electron triple-zeta one, to which we added even-tempered diffuse functions, and d and f functions in its gaps. It has no counterpoise correction. Of the functionals, r²SCAN is the main one, and only ωB97M-V has a term for dispersion.", "search": "At each distance r²SCAN searched the spins and the numbers of filled σ, π, δ and φ orbitals, in the like double-zeta basis, with real orbitals and the symmetry C2v. It moved one electron at a time, tried the neighbouring distances' configurations and orbitals, and tried opposite spins on the two atoms. The other methods ranked up to twelve of its configurations within 2 eV of its lowest, in that basis. Its own lowest few and each of theirs were then run in the triple-zeta basis, where each method gives its lowest. They all start from r²SCAN's orbitals, so they can miss a state that it puts higher or lacks, as where Hartree–Fock would part the two spins further, or slide into another of the same symmetry. No solution's stability was tested, so one may be a saddle point, and too high. For each free atom, up to eight within 2 eV were run in every method. A d-block atom was also run from every high-spin filling of its s and d orbitals, and of their hybrids. Under about 100 eV, Hartree–Fock then made a like search of its own for the pair, and gives the lower of its two results. MP2 and CCSD(T) weren't run on that search's states.", "correlated_methods": "CCSD(T) is unrestricted MP2 in the triple-zeta basis, plus the difference between CCSD(T) and MP2 in the double-zeta one, without its highest empty orbitals. For the pair it's the lowest over the configurations that are lowest in r²SCAN, ωB97M-V or MP2. A run with an amplitude over 0.6 has broken down, and isn't counted, for the pair or for an atom. CCSD(T) also needs the same Hartree–Fock determinant in both bases. So under 100 eV it isn't given where a jump in the difference between their MP2 correlation energies suggests otherwise, as at about 0.2% of points. MP2 and CCSD(T) correlate the outer 32 of the 62 electrons, and are given only at distances where a gap still lies between those and the rest. In MP2 tests of four heavy pairs that freeze shallow shells, that raised the repulsion by up to 4% at 20 to 110 eV, and by up to 16% at a few eV.", "formulas": "ZBL, Kr–C and Molière aren't calculations of this pair. They're the general screened Coulomb formulas that simulators of sputtering and implantation use, with the last two on Firsov's screening length, as in SDTrimSP's manual (Mutzke et al., report IPP 2019-02).", "numerical_checks": "A sample of 89 pairs was searched again, about twice as widely. Atoms with open d shells are the hardest to search, and there is one such atom in 39 of those pairs, and two in 14. Of the sample's 1845 distances, the second search was over 0.05 eV lower at 5 (at worst by 0.08 eV, for Mg–La at 2.2 Å, or 4% of its energy of 2.11 eV), and the first at 4 (at worst by 0.12 eV, for Br–Zr at 2 Å, or 7.1% of its energy of -1.67 eV). At 24 test geometries of 12 pairs, a much finer grid, exact integrals on the same density, and dropping fewer nearly dependent functions each moved r²SCAN's repulsion by at most 0.004 eV, and at most 0.7%.", "lab_check": "This sort of pair hasn't been checked against measurements, which we have only for pairs of noble gases. Pairs of noble gases missed our check against 26 curves of 14 pairs, which were fitted to the scattering of fast beams between 1954 and 1974, and mostly come from one review (Leonas, Sov. Phys. Usp. 15, 266 (1973)). At the middles of those curves, from 0.4 to 78 eV, r²SCAN's closest approach is off by a mean 5.4% (the mark was 5%, the signed mean is +3.7% and the worst 13%), CCSD(T)'s by 5.4% and the ZBL formula's by 9.7%. In its changes between pairs, of a mean 0.61 Å, r²SCAN is off by 21% (the mark was a third), with the right sign in 219 of the 222 over 0.1 Å.", "free_atoms_in_r²SCAN": {"Na": {"spin": 1, "highest_filled_level_eV": -3.11}, "Sb": {"spin": 3, "highest_filled_level_eV": -5.83}}, "energies_eV": [{"distance_Å": 0.2, "r²SCAN": 10069.6, "LDA": 10051.6, "PBE0": 10066.5, "ωB97M-V": 10070.4, "Hartree–Fock": 10082.9, "MP2": 10075.8, "CCSD(T)": 10076.6, "ZBL": 10098.6, "Kr–C": 9858.1, "Molière": 9579.8}, {"distance_Å": 0.25, "r²SCAN": 6199.9, "LDA": 6184.5, "PBE0": 6197.6, "ωB97M-V": 6200.6, "Hartree–Fock": 6210.8, "MP2": 6203.9, "CCSD(T)": 6204.8, "ZBL": 6236.6, "Kr–C": 6131.2, "Molière": 6091.1}, {"distance_Å": 0.3, "r²SCAN": 4106.4, "LDA": 4092.9, "PBE0": 4104.6, "ωB97M-V": 4107.3, "Hartree–Fock": 4116.4, "MP2": 4109.4, "CCSD(T)": 4110.0, "ZBL": 4075.9, "Kr–C": 4035.4, "Molière": 4136.4}, {"distance_Å": 0.35, "r²SCAN": 2864.9, "LDA": 2852.9, "PBE0": 2863.1, "ωB97M-V": 2865.5, "Hartree–Fock": 2873.9, "MP2": 2867.3, "CCSD(T)": 2867.8, "ZBL": 2778.1, "Kr–C": 2764.7, "Molière": 2940.4}, {"distance_Å": 0.4, "r²SCAN": 2041.9, "LDA": 2031.7, "PBE0": 2040.3, "ωB97M-V": 2042.4, "Hartree–Fock": 2049.6, "MP2": 2043.8, "CCSD(T)": 2044.2, "ZBL": 1956.7, "Kr–C": 1952.8, "Molière": 2159.3}, {"distance_Å": 0.45, "r²SCAN": 1472.1, "LDA": 1463.4, "PBE0": 1470.7, "ωB97M-V": 1472.4, "Hartree–Fock": 1478.4, "MP2": 1473.3, "CCSD(T)": 1473.6, "ZBL": 1415.1, "Kr–C": 1413.3, "Molière": 1623.7}, {"distance_Å": 0.5, "r²SCAN": 1081.6, "LDA": 1074.1, "PBE0": 1080.5, "ωB97M-V": 1081.9, "Hartree–Fock": 1087.4, "MP2": 1082.6, "CCSD(T)": 1082.8, "ZBL": 1046.0, "Kr–C": 1043.7, "Molière": 1242.5}, {"distance_Å": 0.6, "r²SCAN": 621.7, "LDA": 615.7, "PBE0": 620.8, "ωB97M-V": 621.9, "Hartree–Fock": 626.7, "MP2": 622.4, "CCSD(T)": 622.5, "ZBL": 601.5, "Kr–C": 597.6, "Molière": 755.1}, {"distance_Å": 0.7, "r²SCAN": 384.6, "LDA": 379.6, "PBE0": 383.9, "ωB97M-V": 384.9, "Hartree–Fock": 389.3, "MP2": 385.2, "CCSD(T)": 385.2, "ZBL": 364.4, "Kr–C": 360.1, "Molière": 474.7}, {"distance_Å": 0.8, "r²SCAN": 247.4, "LDA": 242.7, "PBE0": 246.8, "ωB97M-V": 247.5, "Hartree–Fock": 252.5, "MP2": 247.7, "CCSD(T)": 248.1, "ZBL": 229.4, "Kr–C": 225.6, "Molière": 305.3}, {"distance_Å": 0.9, "r²SCAN": 155.9, "LDA": 152.2, "PBE0": 155.5, "ωB97M-V": 155.9, "Hartree–Fock": 159.8, "MP2": 156.0, "CCSD(T)": 156.2, "ZBL": 148.8, "Kr–C": 145.6, "Molière": 199.7}, {"distance_Å": 1.0, "r²SCAN": 98.15, "LDA": 95.42, "PBE0": 97.94, "ωB97M-V": 98.13, "Hartree–Fock": 101.0, "MP2": 98.18, "CCSD(T)": 98.18, "ZBL": 98.91, "Kr–C": 96.1, "Molière": 132.3}, {"distance_Å": 1.1, "r²SCAN": 62.89, "LDA": 60.74, "PBE0": 62.8, "ωB97M-V": 62.84, "Hartree–Fock": 65.22, "MP2": 62.91, "CCSD(T)": 62.83, "ZBL": 67.08, "Kr–C": 64.57, "Molière": 88.53}, {"distance_Å": 1.2, "r²SCAN": 41.33, "LDA": 39.56, "PBE0": 41.31, "ωB97M-V": 41.24, "Hartree–Fock": 43.38, "MP2": 41.37, "CCSD(T)": 41.24, "ZBL": 46.32, "Kr–C": 43.99, "Molière": 59.74}, {"distance_Å": 1.3, "r²SCAN": 27.92, "LDA": 26.4, "PBE0": 27.94, "ωB97M-V": 27.79, "Hartree–Fock": 29.82, "MP2": 27.99, "CCSD(T)": 27.84, "ZBL": 32.5, "Kr–C": 30.3, "Molière": 40.6}, {"distance_Å": 1.4, "r²SCAN": 19.37, "LDA": 18.03, "PBE0": 19.4, "ωB97M-V": 19.2, "Hartree–Fock": 21.18, "MP2": 19.46, "CCSD(T)": 19.31, "ZBL": 23.13, "Kr–C": 21.05, "Molière": 27.76}, {"distance_Å": 1.5, "r²SCAN": 13.75, "LDA": 12.54, "PBE0": 13.79, "ωB97M-V": 13.55, "Hartree–Fock": 15.5, "MP2": 13.87, "CCSD(T)": 13.71, "ZBL": 16.69, "Kr–C": 14.73, "Molière": 19.07}, {"distance_Å": 1.6, "r²SCAN": 9.917, "LDA": 8.854, "PBE0": 9.994, "ωB97M-V": 9.725, "Hartree–Fock": 11.47, "MP2": 10.09, "CCSD(T)": 9.912, "ZBL": 12.2, "Kr–C": 10.36, "Molière": 13.16}, {"distance_Å": 1.8, "r²SCAN": 4.948, "LDA": 4.189, "PBE0": 5.023, "ωB97M-V": 4.934, "Hartree–Fock": 6.357, "MP2": 5.205, "CCSD(T)": 5.141, "ZBL": 6.733, "Kr–C": 5.203, "Molière": 6.342}, {"distance_Å": 2.0, "r²SCAN": 2.194, "LDA": 1.556, "PBE0": 2.262, "ωB97M-V": 2.154, "Hartree–Fock": 3.455, "MP2": 2.454, "CCSD(T)": 2.385, "ZBL": 3.863, "Kr–C": 2.65, "Molière": 3.094}, {"distance_Å": 2.2, "r²SCAN": 0.489, "LDA": -0.149, "PBE0": 0.474, "ωB97M-V": 0.355, "Hartree–Fock": 1.679, "MP2": 0.657, "CCSD(T)": 0.583, "ZBL": 2.289, "Kr–C": 1.365, "Molière": 1.524}, {"distance_Å": 2.4, "r²SCAN": -0.538, "LDA": -1.055, "PBE0": -0.531, "ωB97M-V": -0.642, "Hartree–Fock": 0.56, "MP2": -0.317, "CCSD(T)": -0.409, "ZBL": 1.391, "Kr–C": 0.709, "Molière": 0.757}, {"distance_Å": 2.6, "r²SCAN": -1.05, "LDA": -1.481, "PBE0": -1.026, "ωB97M-V": -1.12, "Hartree–Fock": -0.014, "MP2": -0.789, "CCSD(T)": -0.894, "ZBL": 0.863, "Kr–C": 0.371, "Molière": 0.379}], "closest_approach": {"about": "The turning point of a head-on collision with that energy in the centre-of-mass frame, by interpolating each method's energies.", "values": [{"energy_eV": 1, "distance_Å": {"r²SCAN": 2.129, "LDA": 2.055, "PBE0": 2.129, "ωB97M-V": 2.115, "Hartree–Fock": 2.311, "MP2": 2.152, "CCSD(T)": 2.143, "ZBL": 2.537, "Kr–C": 2.295, "Molière": 2.32}, "formulas'_errors_in_%_of_r²SCAN's_distance": {"ZBL": 19.2, "Kr–C": 7.8, "Molière": 9.0}, "of_the_methods_but_Hartree–Fock": {"spread_in_%_of_r²SCAN's_distance": 4.6, "against_ZBL": "all stop the atoms closer together"}}, {"energy_eV": 3, "distance_Å": {"r²SCAN": 1.93, "LDA": 1.878, "PBE0": 1.937, "ωB97M-V": 1.929, "Hartree–Fock": 2.043, "MP2": 1.953, "CCSD(T)": 1.947, "ZBL": 2.095, "Kr–C": 1.963, "Molière": 2.009}, "formulas'_errors_in_%_of_r²SCAN's_distance": {"ZBL": 8.5, "Kr–C": 1.7, "Molière": 4.1}, "of_the_methods_but_Hartree–Fock": {"spread_in_%_of_r²SCAN's_distance": 3.9, "against_ZBL": "all stop the atoms closer together"}}, {"energy_eV": 10, "distance_Å": {"r²SCAN": 1.597, "LDA": 1.565, "PBE0": 1.6, "ωB97M-V": 1.592, "Hartree–Fock": 1.646, "MP2": 1.603, "CCSD(T)": 1.597, "ZBL": 1.665, "Kr–C": 1.61, "Molière": 1.675}, "formulas'_errors_in_%_of_r²SCAN's_distance": {"ZBL": 4.2, "Kr–C": 0.8, "Molière": 4.8}, "of_the_methods_but_Hartree–Fock": {"spread_in_%_of_r²SCAN's_distance": 2.3, "against_ZBL": "all stop the atoms closer together"}}, {"energy_eV": 30, "distance_Å": {"r²SCAN": 1.281, "LDA": 1.268, "PBE0": 1.281, "ωB97M-V": 1.28, "Hartree–Fock": 1.298, "MP2": 1.282, "CCSD(T)": 1.28, "ZBL": 1.323, "Kr–C": 1.303, "Molière": 1.379}, "formulas'_errors_in_%_of_r²SCAN's_distance": {"ZBL": 3.3, "Kr–C": 1.7, "Molière": 7.7}, "of_the_methods_but_Hartree–Fock": {"spread_in_%_of_r²SCAN's_distance": 1.1, "against_ZBL": "all stop the atoms closer together"}}, {"energy_eV": 100, "distance_Å": {"r²SCAN": 0.996, "LDA": 0.99, "PBE0": 0.995, "ωB97M-V": 0.996, "Hartree–Fock": 1.002, "MP2": 0.996, "CCSD(T)": 0.996, "ZBL": 0.997, "Kr–C": 0.99, "Molière": 1.069}, "formulas'_errors_in_%_of_r²SCAN's_distance": {"ZBL": 0.1, "Kr–C": -0.6, "Molière": 7.4}, "of_the_methods_but_Hartree–Fock": {"spread_in_%_of_r²SCAN's_distance": 0.6, "against_ZBL": "all stop the atoms closer together"}}, {"energy_eV": 300, "distance_Å": {"r²SCAN": 0.756, "LDA": 0.752, "PBE0": 0.756, "ωB97M-V": 0.756, "Hartree–Fock": 0.76, "MP2": 0.756, "CCSD(T)": 0.757, "ZBL": 0.741, "Kr–C": 0.738, "Molière": 0.804}, "formulas'_errors_in_%_of_r²SCAN's_distance": {"ZBL": -2.0, "Kr–C": -2.4, "Molière": 6.3}, "of_the_methods_but_Hartree–Fock": {"spread_in_%_of_r²SCAN's_distance": 0.6, "against_ZBL": "all stop the atoms farther apart"}}, {"energy_eV": 1000, "distance_Å": {"r²SCAN": 0.513, "LDA": 0.512, "PBE0": 0.513, "ωB97M-V": 0.513, "Hartree–Fock": 0.514, "MP2": 0.513, "CCSD(T)": 0.513, "ZBL": 0.508, "Kr–C": 0.507, "Molière": 0.543}, "formulas'_errors_in_%_of_r²SCAN's_distance": {"ZBL": -1.1, "Kr–C": -1.2, "Molière": 5.7}, "of_the_methods_but_Hartree–Fock": {"spread_in_%_of_r²SCAN's_distance": 0.3, "against_ZBL": "all stop the atoms farther apart"}}, {"energy_eV": 3000, "distance_Å": {"r²SCAN": 0.3434, "LDA": 0.3428, "PBE0": 0.3433, "ωB97M-V": 0.3434, "Hartree–Fock": 0.3438, "MP2": 0.3435, "CCSD(T)": 0.3435, "ZBL": 0.3396, "Kr–C": 0.3388, "Molière": 0.3469}, "formulas'_errors_in_%_of_r²SCAN's_distance": {"ZBL": -1.1, "Kr–C": -1.3, "Molière": 1.0}, "of_the_methods_but_Hartree–Fock": {"spread_in_%_of_r²SCAN's_distance": 0.2, "against_ZBL": "all stop the atoms farther apart"}}]}, "momentum_transfer_cross_section": {"about": "The classical scattering integral of 1 − cos θ over the impact area, at that energy in the centre-of-mass frame, by our own quadrature. A calculated curve counts only where it's positive, so the pair's attraction is left out. The nuclear stopping is the energy that the moving atom loses to one at rest, integrated over the impact area, and so is that area times half its loss in a head-on collision. It's for the elements' mean masses, and leaves out electronic stopping.", "values": [{"energy_eV": 100, "area_Å²": {"r²SCAN": 3.63, "LDA": 3.58, "PBE0": 3.63, "ωB97M-V": 3.63, "Hartree–Fock": 3.68, "MP2": 3.63, "CCSD(T)": 3.63, "ZBL": 3.72, "Kr–C": 3.67, "Molière": 4.22}, "formulas'_errors_in_%_of_r²SCAN's_area": {"ZBL": 2.6, "Kr–C": 1.0, "Molière": 16.2}, "nuclear_stopping": {"Na on Sb": {"energy_in_the_laboratory_eV": 119, "eV_Å²": {"r²SCAN": 115.0, "ZBL": 118.0}}, "Sb on Na": {"energy_in_the_laboratory_eV": 630, "eV_Å²": {"r²SCAN": 611.0, "ZBL": 627.0}}}}, {"energy_eV": 300, "area_Å²": {"r²SCAN": 2.2, "LDA": 2.17, "PBE0": 2.19, "ωB97M-V": 2.2, "Hartree–Fock": 2.22, "MP2": 2.2, "CCSD(T)": 2.2, "ZBL": 2.13, "Kr–C": 2.11, "Molière": 2.5}, "formulas'_errors_in_%_of_r²SCAN's_area": {"ZBL": -3.1, "Kr–C": -3.9, "Molière": 13.7}, "nuclear_stopping": {"Na on Sb": {"energy_in_the_laboratory_eV": 357, "eV_Å²": {"r²SCAN": 209.0, "ZBL": 203.0}}, "Sb on Na": {"energy_in_the_laboratory_eV": 1889, "eV_Å²": {"r²SCAN": 1110.0, "ZBL": 1070.0}}}}, {"energy_eV": 1000, "area_Å²": {"r²SCAN": 1.08, "LDA": 1.07, "PBE0": 1.07, "ωB97M-V": 1.08, "Hartree–Fock": 1.08, "MP2": 1.08, "CCSD(T)": 1.08, "ZBL": 1.05, "Kr–C": 1.04, "Molière": 1.22}, "formulas'_errors_in_%_of_r²SCAN's_area": {"ZBL": -2.8, "Kr–C": -3.1, "Molière": 13.5}, "nuclear_stopping": {"Na on Sb": {"energy_in_the_laboratory_eV": 1189, "eV_Å²": {"r²SCAN": 342.0, "ZBL": 332.0}}, "Sb on Na": {"energy_in_the_laboratory_eV": 6296, "eV_Å²": {"r²SCAN": 1810.0, "ZBL": 1760.0}}}}, {"energy_eV": 3000, "area_Å²": {"r²SCAN": 0.508, "LDA": 0.506, "PBE0": 0.507, "ωB97M-V": 0.508, "Hartree–Fock": 0.509, "MP2": 0.508, "CCSD(T)": 0.508, "ZBL": 0.493, "Kr–C": 0.492, "Molière": 0.541}, "formulas'_errors_in_%_of_r²SCAN's_area": {"ZBL": -2.9, "Kr–C": -3.0, "Molière": 6.6}, "nuclear_stopping": {"Na on Sb": {"energy_in_the_laboratory_eV": 3566, "eV_Å²": {"r²SCAN": 484.0, "ZBL": 470.0}}, "Sb on Na": {"energy_in_the_laboratory_eV": 18889, "eV_Å²": {"r²SCAN": 2560.0, "ZBL": 2490.0}}}}]}, "electronic_states": {"about": "In r²SCAN. The screening is the energy as a share of the bare nuclei's repulsion. The spin is the excess of electrons with one spin over those with the other, or 2S. Where S² is well over S(S + 1), the determinant mixes several spin states, and its spin needn't be the true ground state's. Other methods' spins are given where their lowest configuration's differs. A dipole is positive if the second atom's end is. The next configuration's energy is over the lowest's, and is given only where one that was run lies within 1 eV. It has to differ in its numbers of σ, π, δ or φ electrons, or of doubly filled orbitals.", "values": [{"distance_Å": 0.2, "screening": 0.249, "electrons": "24 σ, 28 π, 10 δ", "spin": 2, "S²": 2.01, "highest_filled_level_eV": -1.43, "dipole_D": -1.68, "next_configuration_eV": 0.94, "starts_tried": 17}, {"distance_Å": 0.25, "screening": 0.192, "electrons": "24 σ, 28 π, 10 δ", "spin": 2, "S²": 2.01, "highest_filled_level_eV": -1.78, "dipole_D": -2.43, "next_configuration_eV": 0.94, "starts_tried": 15}, {"distance_Å": 0.3, "screening": 0.153, "electrons": "25 σ, 28 π, 9 δ", "spin": 2, "S²": 2.0, "highest_filled_level_eV": -3.36, "dipole_D": 0.56, "spin_in_other_methods": {"Hartree–Fock": 0, "MP2": 0, "CCSD(T)": 0}, "next_configuration_eV": 0.84, "starts_tried": 10}, {"distance_Å": 0.35, "screening": 0.124, "electrons": "26 σ, 28 π, 8 δ", "spin": 0, "S²": 0.0, "highest_filled_level_eV": -5.88, "dipole_D": 1.1, "starts_tried": 6}, {"distance_Å": 0.4, "screening": 0.101, "electrons": "26 σ, 28 π, 8 δ", "spin": 0, "S²": 0.0, "highest_filled_level_eV": -5.97, "dipole_D": 0.94, "starts_tried": 5}, {"distance_Å": 0.45, "screening": 0.082, "electrons": "26 σ, 28 π, 8 δ", "spin": 0, "S²": 0.0, "highest_filled_level_eV": -5.46, "dipole_D": 1.52, "starts_tried": 5}, {"distance_Å": 0.5, "screening": 0.0669, "electrons": "26 σ, 28 π, 8 δ", "spin": 0, "S²": 0.0, "highest_filled_level_eV": -5.07, "dipole_D": 2.12, "starts_tried": 5}, {"distance_Å": 0.6, "screening": 0.0462, "electrons": "26 σ, 28 π, 8 δ", "spin": 0, "S²": 0.0, "highest_filled_level_eV": -4.92, "dipole_D": 2.01, "starts_tried": 6}, {"distance_Å": 0.7, "screening": 0.0333, "electrons": "26 σ, 28 π, 8 δ", "spin": 0, "S²": 0.0, "highest_filled_level_eV": -5.14, "dipole_D": -0.33, "starts_tried": 6}, {"distance_Å": 0.8, "screening": 0.0245, "electrons": "26 σ, 28 π, 8 δ", "spin": 0, "S²": 0.0, "highest_filled_level_eV": -5.35, "dipole_D": -4.59, "starts_tried": 8}, {"distance_Å": 0.9, "screening": 0.0174, "electrons": "26 σ, 28 π, 8 δ", "spin": 0, "S²": 0.0, "highest_filled_level_eV": -5.65, "dipole_D": -3.47, "starts_tried": 7}, {"distance_Å": 1.0, "screening": 0.0121, "electrons": "26 σ, 28 π, 8 δ", "spin": 0, "S²": 0.0, "highest_filled_level_eV": -5.19, "dipole_D": -3.65, "next_configuration_eV": 0.76, "starts_tried": 7}, {"distance_Å": 1.1, "screening": 0.00856, "electrons": "26 σ, 28 π, 8 δ", "spin": 0, "S²": 0.0, "highest_filled_level_eV": -4.94, "dipole_D": -3.97, "next_configuration_eV": 0.56, "starts_tried": 7}, {"distance_Å": 1.2, "screening": 0.00614, "electrons": "26 σ, 28 π, 8 δ", "spin": 0, "S²": 0.0, "highest_filled_level_eV": -4.77, "dipole_D": -4.27, "next_configuration_eV": 0.45, "starts_tried": 7}, {"distance_Å": 1.3, "screening": 0.00449, "electrons": "26 σ, 28 π, 8 δ", "spin": 0, "S²": 0.0, "highest_filled_level_eV": -4.64, "dipole_D": -4.49, "next_configuration_eV": 0.38, "starts_tried": 10}, {"distance_Å": 1.4, "screening": 0.00336, "electrons": "26 σ, 28 π, 8 δ", "spin": 0, "S²": 0.0, "highest_filled_level_eV": -4.54, "dipole_D": -4.64, "next_configuration_eV": 0.28, "starts_tried": 10}, {"distance_Å": 1.5, "screening": 0.00255, "electrons": "26 σ, 28 π, 8 δ", "spin": 0, "S²": 0.0, "highest_filled_level_eV": -4.45, "dipole_D": -4.75, "spin_in_other_methods": {"Hartree–Fock": 2}, "next_configuration_eV": 0.15, "starts_tried": 11}, {"distance_Å": 1.6, "screening": 0.00196, "electrons": "27 σ, 27 π, 8 δ", "spin": 2, "S²": 2.01, "highest_filled_level_eV": -4.38, "dipole_D": -3.59, "spin_in_other_methods": {"LDA": 0, "PBE0": 0, "ωB97M-V": 0, "MP2": 0, "CCSD(T)": 0}, "next_configuration_eV": 0.05, "starts_tried": 13}, {"distance_Å": 1.8, "screening": 0.0011, "electrons": "27 σ, 27 π, 8 δ", "spin": 2, "S²": 2.01, "highest_filled_level_eV": -4.03, "dipole_D": -4.71, "next_configuration_eV": 0.55, "starts_tried": 15}, {"distance_Å": 2.0, "screening": 0.000543, "electrons": "27 σ, 27 π, 8 δ", "spin": 2, "S²": 2.01, "highest_filled_level_eV": -3.75, "dipole_D": -5.56, "next_configuration_eV": 0.15, "starts_tried": 16}, {"distance_Å": 2.2, "screening": 0.000133, "electrons": "28 σ, 26 π, 8 δ", "spin": 2, "S²": 2.01, "highest_filled_level_eV": -3.91, "dipole_D": -5.37, "next_configuration_eV": 0.19, "starts_tried": 18}, {"distance_Å": 2.4, "screening": -0.00016, "electrons": "28 σ, 26 π, 8 δ", "spin": 2, "S²": 2.01, "highest_filled_level_eV": -3.93, "dipole_D": -5.95, "next_configuration_eV": 0.43, "starts_tried": 15}, {"distance_Å": 2.6, "screening": -0.000338, "electrons": "28 σ, 26 π, 8 δ", "spin": 2, "S²": 2.02, "highest_filled_level_eV": -3.92, "dipole_D": -6.41, "next_configuration_eV": 0.59, "starts_tried": 16}]}, "convergence_with_the_basis": [{"distance_Å": 0.35, "r²SCAN_eV": {"double_zeta": 2894.5, "triple_zeta": 2864.9, "quadruple_zeta": 2860.0}, "triple_over_quadruple_in_%": 0.2}, {"distance_Å": 0.8, "r²SCAN_eV": {"double_zeta": 249.8, "triple_zeta": 247.4, "quadruple_zeta": 247.1}, "triple_over_quadruple_in_%": 0.1}, {"distance_Å": 1.3, "r²SCAN_eV": {"double_zeta": 28.16, "triple_zeta": 27.92, "quadruple_zeta": 27.87}, "triple_over_quadruple_in_%": 0.2}, {"distance_Å": 2.0, "r²SCAN_eV": {"double_zeta": 2.229, "triple_zeta": 2.194, "quadruple_zeta": 2.176}, "triple_over_quadruple_in_%": 0.8}], "against_VASP": {"about": "How close VASP's PAW files can come. These are other runs than those above: r²SCAN without spin and with Fermi smearing of 0.3 eV, for the pair and its atoms, so that both codes treat spin and occupations alike. The values are free energies. VASP had its PBE-made files, a cubic box of 11 Å and the stated cutoff. Its error is against PySCF with all electrons, and includes those of its frozen cores, its overlapping spheres, its cutoff and its box, and that of PySCF's basis. The box's reached 3.5% in tests with Cs, at 3 eV. VASP's error is given as a percentage only where the all-electron repulsion is over 3 eV. A null is a run that didn't converge or finish, as VASP's may not where its spheres overlap far.", "values": [{"distance_Å": 0.8, "all_electrons_eV": 246.6, "VASP_eV": {"Na and Sb at 400 eV": 29.53, "Na_pv and Sb at 400 eV": 39.26, "Na_sv_GW and Sb_sv_GW at 900 eV": 298.2}, "error_in_%": {"Na and Sb at 400 eV": -88.0, "Na_pv and Sb at 400 eV": -84.1, "Na_sv_GW and Sb_sv_GW at 900 eV": 20.9}}, {"distance_Å": 0.9, "all_electrons_eV": 155.1, "VASP_eV": {"Na and Sb at 400 eV": 25.76, "Na_pv and Sb at 400 eV": 25.62, "Na_sv_GW and Sb_sv_GW at 900 eV": 172.8}, "error_in_%": {"Na and Sb at 400 eV": -83.4, "Na_pv and Sb at 400 eV": -83.5, "Na_sv_GW and Sb_sv_GW at 900 eV": 11.4}}, {"distance_Å": 1.0, "all_electrons_eV": 97.35, "VASP_eV": {"Na and Sb at 400 eV": 22.84, "Na_pv and Sb at 400 eV": 20.72, "Na_sv_GW and Sb_sv_GW at 900 eV": 103.7}, "error_in_%": {"Na and Sb at 400 eV": -76.5, "Na_pv and Sb at 400 eV": -78.7, "Na_sv_GW and Sb_sv_GW at 900 eV": 6.5}}, {"distance_Å": 1.1, "all_electrons_eV": 62.04, "VASP_eV": {"Na and Sb at 400 eV": 20.08, "Na_pv and Sb at 400 eV": 19.18, "Na_sv_GW and Sb_sv_GW at 900 eV": 64.52}, "error_in_%": {"Na and Sb at 400 eV": -67.6, "Na_pv and Sb at 400 eV": -69.1, "Na_sv_GW and Sb_sv_GW at 900 eV": 4.0}}, {"distance_Å": 1.2, "all_electrons_eV": 40.45, "VASP_eV": {"Na and Sb at 400 eV": 17.26, "Na_pv and Sb at 400 eV": 18.09, "Na_sv_GW and Sb_sv_GW at 900 eV": 41.74}, "error_in_%": {"Na and Sb at 400 eV": -57.3, "Na_pv and Sb at 400 eV": -55.3, "Na_sv_GW and Sb_sv_GW at 900 eV": 3.2}}, {"distance_Å": 1.3, "all_electrons_eV": 27.02, "VASP_eV": {"Na and Sb at 400 eV": 14.45, "Na_pv and Sb at 400 eV": 16.31, "Na_sv_GW and Sb_sv_GW at 900 eV": 27.97}, "error_in_%": {"Na and Sb at 400 eV": -46.5, "Na_pv and Sb at 400 eV": -39.6, "Na_sv_GW and Sb_sv_GW at 900 eV": 3.5}}, {"distance_Å": 1.4, "all_electrons_eV": 18.44, "VASP_eV": {"Na and Sb at 400 eV": 11.75, "Na_pv and Sb at 400 eV": 13.8, "Na_sv_GW and Sb_sv_GW at 900 eV": 19.14}, "error_in_%": {"Na and Sb at 400 eV": -36.3, "Na_pv and Sb at 400 eV": -25.2, "Na_sv_GW and Sb_sv_GW at 900 eV": 3.8}}, {"distance_Å": 1.5, "all_electrons_eV": 12.78, "VASP_eV": {"Na and Sb at 400 eV": 9.292, "Na_pv and Sb at 400 eV": 10.95, "Na_sv_GW and Sb_sv_GW at 900 eV": 13.25}, "error_in_%": {"Na and Sb at 400 eV": -27.3, "Na_pv and Sb at 400 eV": -14.3, "Na_sv_GW and Sb_sv_GW at 900 eV": 3.7}}, {"distance_Å": 1.6, "all_electrons_eV": 8.904, "VASP_eV": {"Na and Sb at 400 eV": 7.117, "Na_pv and Sb at 400 eV": 8.203, "Na_sv_GW and Sb_sv_GW at 900 eV": 9.225}, "error_in_%": {"Na and Sb at 400 eV": -20.1, "Na_pv and Sb at 400 eV": -7.9, "Na_sv_GW and Sb_sv_GW at 900 eV": 3.6}}, {"distance_Å": 1.8, "all_electrons_eV": 4.118, "VASP_eV": {"Na and Sb at 400 eV": 3.661, "Na_pv and Sb at 400 eV": 3.962, "Na_sv_GW and Sb_sv_GW at 900 eV": 4.294}, "error_in_%": {"Na and Sb at 400 eV": -11.1, "Na_pv and Sb at 400 eV": -3.8, "Na_sv_GW and Sb_sv_GW at 900 eV": 4.3}}, {"distance_Å": 2.0, "all_electrons_eV": 1.386, "VASP_eV": {"Na and Sb at 400 eV": 1.269, "Na_pv and Sb at 400 eV": 1.351, "Na_sv_GW and Sb_sv_GW at 900 eV": 1.499}}]}, "run_times": ["a free atom's levels in PySCF, in r²SCAN and then Hartree–Fock, to choose its frozen core, 2 runs (1 atoms): 3 to 17 s each on 16 vCPUs (AMD EPYC).", "all-electron runs of a free atom in PySCF: a search of its configurations in r²SCAN, and then LDA, PBE0, ωB97M-V, Hartree–Fock, MP2 and CCSD(T), 2 runs (1 atoms): 14 to 54 s each on 16 vCPUs (AMD EPYC).", "all-electron runs of the pair at each distance in PySCF: a search of its configurations in r²SCAN, and then LDA, PBE0, ωB97M-V, Hartree–Fock, MP2 and CCSD(T) (2 atoms): 1,638 s on 32 vCPUs (AMD EPYC).", "a search of the pair's configurations, in all-electron Hartree–Fock in PySCF (2 atoms): 453 s on 16 vCPUs (AMD EPYC).", "all-electron r²SCAN single points without spin in PySCF, of the pair and its atoms (2 atoms): 69 s on 16 vCPUs (AMD EPYC)."]}